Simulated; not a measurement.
{"formula": "CoP2", "space_group": "P2_1/c", "property": "the band gap in LAK, TASK, mTASK or HLE17, semilocal stand-ins for a hybrid", "method": {"name": "a meta-GGA made for gaps, starting from the crystal as relaxed in r²SCAN", "program": "VASP 6.6.1", "settings": {"functional": "HLE17"}, "run_in": "HLE17", "in_general": "Each meta-GGA is self-consistent on the ground state's structure and magnetic order, without spin–orbit coupling. In our tests against measured gaps, mean errors for s–p semiconductors and wide-gap insulators were: TASK +0.1 and −0.5 eV, mTASK +0.4 and +0.5, LAK −0.2 and −2.4, HLE17 −0.3 and −1.7, and r²SCAN −0.6 and −2.5. All were low for oxides with empty d shells, and TASK averaged −0.7 in oxides and fluorides. VASP gives the levels, and our own scripts find the band edges. Any check in GPAW calls Libxc through a wrapper of our own for LAK and HLE17, and makes some of its PAW files afresh.", "caveats": ["HLE17's authors scaled its exchange and correlation empirically, partly to match semiconductors' measured band gaps, and this crystal may have been among those used."]}, "structure": {"cell": {"a": 5.519, "b": 5.523, "c": 5.586, "beta": 114.34}, "sites": [["Co", "4e", 0.2279, 0.0019, 0.2123], ["P", "4e", 0.1607, 0.1279, 0.8187], ["P", "4e", 0.3424, 0.6262, 0.1327]], "relaxed_in": "r²SCAN", "starting_structure": "a measured one from the Crystallography Open Database"}, "values": {"band_gap_in_HLE17_in_eV": 0.32, "excess_of_the_least_direct_gap_over_the_band_gap_in_HLE17_in_eV": 0}, "notes_on_the_results": {"notes": ["Band gap in HLE17, by VASP, on the structure that r²SCAN gave: 0.32 eV, direct, at the zone-boundary point k = (0.5, 0, 0). Here k is in the reciprocal axes of the conventional cell.", "Band gap in r²SCAN itself, by our DFT code in the ground state: 0.56 eV, indirect, from the zone-boundary point k = (0.5, 0, 0) to a point near k = (0.04, 0, 0.22)."]}, "run_times": {"this_calculation": ["VASP, HLE17 ground state and band-edge search (12 atoms, 128 k-points): 16 min on 16 vCPUs (AMD EPYC)."]}}